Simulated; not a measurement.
{"formula": "WNi4Pd3", "space_group": "I4/mmm", "property": "optical response and colour of a metal", "method": {"name": "r²SCAN", "program": "dft", "known_error": "In our tests on 21 metals, its reflectance near 633 nm missed the measured one by 4 percentage points in the median, but by 19 to 28 in copper, TiN and AuAl₂, and in an earlier test by 38 in VN."}, "notes": ["The spectrum is that of independent particles, without local fields or spin–orbit coupling. The free electrons' damping isn't calculated, but taken as 0.1 eV. The transitions between bands are smeared by 0.1 eV, and their lifetimes, which would smooth peaks and dips, are left out.", "A reflectance is a flat surface's at normal incidence, and the colour is that of its mirror reflection in daylight. They and ε are means over polarisations. The film is free-standing and has that mean ε, and the sunlight is AM1.5G. The sphere is far smaller than the wavelength, and a value for a range is a mean over photon energy.", "The lowest plasmon is taken as the first energy at which ε₁ rises through zero with an ε₂ under 2, or under 5 if that zero is sharp."], "values": {"unscreened_plasma_energy_of_free_electrons_eV": 3.64, "least_unscreened_plasma_energy_over_polarisations_eV": 3.2, "polarisation_of_plasmon_and_onset": "across c", "lowest_plasmon_eV": null, "interband_onset_eV": null, "reflectance_percent": {"450 nm": 67, "550 nm": 67, "633 nm": 65, "650 nm": 66}, "permittivity_at_633_nm": {"ε1": -7.7, "ε2": 31}, "interband_ε2": {"0.5 eV": 112, "0.75 eV": 92, "1 eV": 77, "1.25 eV": 60, "1.5 eV": 43, "2 eV": 31, "3 eV": 15, "5 eV": 6.2}, "plasmonic_quality_−ε1/ε2_at_633_nm": 0.25, "colour_CIELAB": {"L*": 85, "a*": -1, "b*": -1, "C*": 1}, "sunlight_absorbed_by_an_opaque_piece_percent": 30, "daylight_through_a_10_nm_film_percent": 13, "width_of_hyperbolic_range_eV": 0.0, "absorption_of_a_small_sphere_in_water_um2_per_um3": {"400 to 700 nm": 10, "700 to 1350 nm": 2.8}, "mean_interband_ε2_from_800_to_2500_nm": 75}, "structure": {"cell": {"a": 3.811, "c": 14.037}, "sites": [["W", "2a", 0, 0, 0], ["Ni", "8g", 0, 0.5, 0.1203], ["Pd", "2b", 0, 0, 0.5], ["Pd", "4e", 0, 0, 0.2521]], "relaxed_in": "r²SCAN", "starting_structure": "a calculated one from the Alexandria database"}, "ground_state": {"method": "r²SCAN", "program": "dft", "energy_above_hull_meV_per_atom": 102, "magnetic_order": "none"}, "notes_on_the_results": {"notes": ["The free electrons' plasma energy is 3.64 eV (3.8 across c and 3.2 along c). The plasmon is given for light polarised across c, where the crystal conducts best. That polarisation's ε₁ first rises through zero at 8.76 eV, but with an ε₂ of 2.2 that is too damped to count as a plasmon. With such a loss a zero counts only if its width is under a fifth of its energy, and this one's width is 3.70 eV. That polarisation has no plasmon up to 24 eV.", "For light polarised across c, the ε₂ of the transitions between bands is already over 1 at 0.3 eV, the lowest energy that is looked at, so no onset is given.", "The absorption of a small sphere of it in water has no strong, clear peak between 0.5 and 5 eV, but rises to 86 μm² per μm³ by 5 eV. The sphere's plasmon needs ε₁ near −3.5 and a small ε₂.", "From 0.38 eV to 1.20 eV, ε₁ is negative for one polarisation and positive for another. But to count as hyperbolic it has to be larger in size than ε₂ in both, and no such range is 0.05 eV wide. Within that stretch it comes nearest at 0.99 eV, where ε is −18 + 76i across c and 20 + 84i along c."]}, "run_times": {"this_property": ["r²SCAN single point with independent-particle optics (8 atoms, 576 k-points, 144 bands, k·p interpolation between the k-points): 54 s on 4 vCPUs (AMD EPYC)."]}}